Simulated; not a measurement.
{"series": "Substitutional In at the 30° Shockley partial in diamond-cubic elements", "what_changes": "the host", "about": "These values are gathered from the members' own records, and the series may have further members that aren't given here. A pair of members is compared in the methods that have both. The methods disagree on it if two put it in opposite orders, each by more than any stated margin, and it's otherwise too close to tell if one is within that margin. Signs are counted likewise. A percentage is null where the mean size is within the margin. Agreement between methods doesn't show that they're right.", "quantities": [{"quantity": "the binding energy at the best place found, with the Fermi level at mid-gap unless a note says otherwise, in eV (positive for attraction)", "methods_and_checks": ["Plane-wave PAW DFT, on periodic arrays of dislocations 1 to 4 nm apart. r²SCAN relaxed the structures, and the other methods are single points. This kind of calculation missed its small check against measurements. In Si, r²SCAN binds neutral O 44% and neutral B 90% more strongly than measured, and neutral Au 53% more weakly, though measurements average over sites. A weaker check of sites, mostly against images of nitride alloys, passed with 9 of 10: in eight cases in GaN, AlN and diamond (four from one experiment) r²SCAN puts the solute on the observed side of the core, as its size alone would, and in GaN it picks the dislocation that gathers more Al, but not the one that gathers more Mg. Binding energies in other hosts, and the charge levels, are unchecked."], "members": [{"member": "Si", "note": "Its charge is −1 at the core and −1 in the perfect crystal.", "r²SCAN": 0.5, "HSE06": 0.52, "dielectric-dependent r²SCAN hybrid": 0.52}, {"member": "Ge", "note": "Its charge is −1 at the core and −1 in the perfect crystal. Its record lists doubts.", "r²SCAN": 0.42, "HSE06": 0.43, "dielectric-dependent r²SCAN hybrid": 0.43}], "agreement": {"margin": 0.03, "all methods": {"on_each_member's_sign": {"agree": 2, "disagree": 0}, "on_each_pair's_order": {"agree": 1, "disagree": 0}}, "HSE06 against r²SCAN": {"on_each_member's_sign": {"agree": 2, "disagree": 0}, "on_each_pair's_order": {"agree": 1, "disagree": 0}, "mean_difference": 0.015, "mean_absolute_difference_as_percent_of_the_mean_size": 3.3, "mean_absolute_difference_in_changes_between_members_as_percent_of_their_mean_size": 12.5}, "dielectric-dependent r²SCAN hybrid against r²SCAN": {"on_each_member's_sign": {"agree": 2, "disagree": 0}, "on_each_pair's_order": {"agree": 1, "disagree": 0}, "mean_difference": 0.015, "mean_absolute_difference_as_percent_of_the_mean_size": 3.3, "mean_absolute_difference_in_changes_between_members_as_percent_of_their_mean_size": 12.5}}}]}